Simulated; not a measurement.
{"formula": "HfSi2O6", "space_group": "C2/c", "property": "large polarons", "method": {"name": "r²SCAN, by Fröhlich's model and Feynman's solution of it, from the band masses, the Born charges and the vibrations at Γ", "program": "dft", "known_error": "In our tests on six simple semiconductors and halides, the electrons' coupling lay within 20% of the value that follows from measurements in five (listed by Devreese, arXiv:cond-mat/0004497) and was half of it in CuCl (whose measured phonon we took from memory), and holes, edges of d or f bands and compounds of Pb, Bi or Po weren't tested."}, "notes": ["Spin–orbit coupling is left out. Where an edge is made of the levels of Hf, other than s levels, it can change that carrier's mass severalfold, and the other values change with the mass.", "Masses are in electron masses, at the polar phonons' energy from each band edge, and α is the Fröhlich coupling. The model leaves out short-range forces, which can trap a carrier whatever its α.", "Here k is in the reciprocal vectors of the cell that is given.", "The remaining notes are on the crystal's structure and ground state.", "The gap in r²SCAN is typically 20 to 30% too narrow, by our tests."], "values": {"electron_frohlich_coupling": 6.66, "electron_polaron_binding_meV": null, "electron_polaron_mass_m_e": null, "hole_frohlich_coupling": null, "hole_polaron_binding_meV": null, "hole_polaron_mass_m_e": null, "mean_longitudinal_polar_phonon_meV": 83}, "structure": {"cell": {"a": 9.849, "b": 9.137, "c": 5.371, "beta": 109.33}, "sites": [["Hf", "4e", 0, 0.115, 0.25], ["Si", "8f", 0.2007, 0.4198, 0.2427], ["O", "8f", 0.1218, 0.0649, 0.6413], ["O", "8f", 0.1443, 0.2534, 0.212], ["O", "8f", 0.1441, 0.4996, 0.9589]], "relaxed_in": "r²SCAN", "starting_structure": "a calculated one from the Alexandria database"}, "ground_state": {"method": "r²SCAN", "program": "dft", "energy_above_hull_meV_per_atom": 50, "magnetic_order": "none"}, "notes_on_the_results": {"notes": ["ε∞ is 2.93 and ε₀ is 7.06, and 1/ε∞ − 1/ε₀, as a mean over directions, is 0.200. The longitudinal polar modes that screen most lie between 36 and 146 meV. One mean stands for them only roughly.", "Electrons, at a point near k = (0.33, 0.17, −0.33): the conductivity mass is 6.4, and α uses ⟨√m⟩² = 6.2. Summed over the polar modes, α is 6.66, and with a mean phonon of 83 meV the length √(ħ/2mω) is 2.7 Å. The polaron is bound by 631 meV, and its mass is 100. With the band's anisotropy, the coupling adds to the polaron's mass, to first order, as α = 8.37 would in a round band. By direction and band, the masses run from about 2.1 to 18 or more, so one mass stands for them only roughly. The polaron's binding and mass count as no value, since so strongly coupled a carrier may well trap itself and hop, which a large polaron's model doesn't describe. Many carriers would lie further from the edge than the band was followed, so the conductivity mass and the polaron's mass are rough.", "Holes, at the zone-boundary point k = (1, 0, 0): the conductivity mass is 3.9, and α uses ⟨√m⟩² = 4.2. Summed over the polar modes, α is 5.53, and with a mean phonon of 83 meV the length √(ħ/2mω) is 3.3 Å. The polaron is bound by 505 meV, and its mass is 39. With the band's anisotropy, the coupling adds to the polaron's mass, to first order, as α = 7.56 would in a round band. By direction and band, the masses run from about 1.5 to 37 or more, so one mass stands for them only roughly. The polaron's binding and mass are unsure, since so strongly coupled a carrier may well trap itself and hop, which a large polaron's model doesn't describe. Many carriers would lie further from the edge than the band was followed, so the conductivity mass and the polaron's mass are rough. None of these numbers for the holes counts as a value, since in r²SCAN another valley at Γ, or a flat stretch of the band, lies within 0.05 eV of their edge, and the model leaves that out.", "Each band within 0.12 eV of an edge is calculated out to 0.4 Å⁻¹ from it, and interpolated smoothly between the calculated directions. The conductivity mass is from the carriers' mean squared speed in those bands, by Boltzmann's weights. Their kT is set to two fifths of the phonons' energy, so that a parabolic band's current would be carried at that energy.", "For the coupling and the range of masses, a band is taken as a parabola in each direction, which understates α and the polaron's mass where it flattens further out. Where it doesn't reach the phonons' energy, the parabola is fitted where it comes nearest to that, and is rough. In the coupling, a split-off band counts by its Boltzmann factor at 300 K, or is left out if it's over 0.04 eV away and flat in some direction. A polaron's mass is the conductivity mass times the factor that Feynman's whole solution gives for the ellipsoid that best fits its band."]}, "run_times": {"this_property": ["r²SCAN DFPT Γ-point phonons, permittivity and Born charges with their ground state (18 atoms, 45 k-points, further k-points of its own for the field's response): 44 s on 16 vCPUs (AMD EPYC).", "r²SCAN single point with band energies (18 atoms, 45 k-points, bands at 393 k-points): 3 s on one H100 GPU.", "r²SCAN single point with band energies, 4 runs (18 atoms, 45 k-points): from 5 s (bands at 1 k-point) to 18 s (bands at 105 k-points) on 4 vCPUs, summing to 41 s.", "Together these used 14 vCPU-minutes and 3 s of an H100."]}}